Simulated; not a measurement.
{"formula": "HfNb3Cr8", "space_group": "P3m1", "property": "magnetic ground state among collinear orders", "method": {"name": "r²SCAN", "program": "dft", "known_error": "On metals of V to Ni other than oxides and halides in our tests, it told rightly whether a magnet has a net moment or is an antiferromagnet in 82 of 96, made strong magnets' net moments 14% too large on average, and gave moments to 13 of 22 that have no magnetic order. Its competing phases and elements may have used any of our builds. Put on one zero, their energies agreed within 0.13 meV per atom in nine of ten, but about one magnetic run in fifty ended in another state."}, "notes": ["The moments are spins alone, and a site's is that within a sphere whose radius is about 0.4 of its atom's shortest bond.", "A label such as Nb1 counts that element's sites, in the structure's order.", "The values with spin–orbit coupling rest on a further run, with no atom moved and the spins started along c. All the others leave it out.", "The polarisation is averaged over about 0.1 eV.", "Moments that are too large can reverse the polarisation's sign, as they do in iron.", "r²SCAN puts the magnetic metals Cr, Fe and Co too low in energy beside many of their compounds, so one that has been made can seem unstable, most of all where that element is among its competing phases.", "In our tests r²SCAN made most magnetic metals' net moments too large, a few by over half. A weak moment can be several times too large, and even a large one may not be real."], "caution": "Some of these results are doubtful; see the notes after them.", "values": {"magnetic_order": "ferrimagnetic", "kind_of_order_is_decided_in_this_method": true, "net_moment_μB_per_formula_unit": 0.08, "magnetisation_T": 0.006, "site_moments_μB": {"Hf": 0.05, "Nb1": -0.05, "Nb2": -0.05, "Nb3": 0.07, "Cr1": 0.76, "Cr2": -0.87}, "spin_polarisation_at_fermi_level_percent": 0, "with_spin_orbit": {"sizes_of_spin_moments_μB": {"Cr": {"from": 0.03, "to": 0.91}}, "net_spin_moment_μB_per_formula_unit": 0.16}, "without_it_on_the_same_k_points": {"sizes_of_spin_moments_μB": {"Cr": {"from": 0.03, "to": 0.91}}, "net_spin_moment_μB_per_formula_unit": 0.16}, "list_of_orders": [{"order": "the ground state's order (spins opposed in all of the Cr1–Cr2 pairs at 4.03 Å and none of the Cr1–Cr1 pairs at 4.90 Å)", "energy_meV_per_magnetic_atom": 0}, {"order": "spins opposed in all of the Cr1–Cr2 pairs at 4.03 Å and 2/3 of the Cr1–Cr1 pairs at 4.90 Å (0.4 to 0.7 μB on Cr)", "energy_meV_per_magnetic_atom": 5.7}, {"order": "no moments", "energy_meV_per_magnetic_atom": 9.8}]}, "structure": {"cell": {"a": 4.904, "c": 8.083}, "sites": [["Hf", "1a", 0, 0, 0], ["Nb", "1a", 0, 0, 0.3802], ["Nb", "1b", "1/3", "2/3", 0.4986], ["Nb", "1b", "1/3", "2/3", 0.8768], ["Cr", "1c", "2/3", "1/3", 0.4396], ["Cr", "1c", "2/3", "1/3", 0.9378], ["Cr", "3d", 0.4974, 0.5026, 0.1911], ["Cr", "3d", 0.836, 0.164, 0.6867]], "relaxed_in": "r²SCAN", "starting_structure": "a calculated one from the Alexandria database"}, "ground_state": {"method": "r²SCAN", "program": "dft", "energy_above_hull_meV_per_atom": 144}, "notes_on_the_results": {"notes": ["By their coarse meshes of k-points, the list's energies can be several meV off.", "Spins are opposed in all of the Cr1–Cr2 pairs at 4.03 Å and in all at 4.06 Å. DFT often gives a metal weak moments that the real one lacks, so this one's may not be real.", "This is the lowest state found from 18 collinear starts. The list's distances and energies, per magnetic atom, are from rougher runs with fewer k-points, on the structure relaxed from parallel spins. Some spins of a parallel start turned over by themselves, so there is no relaxed parallel state to compare with. The atoms that count as magnetic here are 1/4 of the Cr."]}}